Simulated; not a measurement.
{"formula": "La2Cu2GeSi", "space_group": "P-6m2", "property": "electric field gradients and quadrupole couplings", "method": {"name": "r²SCAN", "program": "dft", "known_error": "In our tests on 74 crystals, 83 quadrupole couplings of various elements lay typically 10% from the measured ones, and within 25% four times in five, though small ones can be far off."}, "notes": ["The gradients are for atoms at rest. Vzz is the tensor's principal value of largest size. A coupling is the size of eQVzz/h, for the isotope's tabulated quadrupole moment Q (Stone, IAEA, INDC(NDS)-0833, 2021). A site's number counts its element's sites in the structure's order."], "caution": "Some of these results are doubtful; see the notes after them.", "values": {"sites": {"La": {"Vzz_1e21_V_per_m2": -3.58, "asymmetry": 0.0, "isotope": "139La", "quadrupole_coupling_size_MHz": 17.8, "highest_NQR_line_MHz": 3.82}, "Cu1": {"Vzz_1e21_V_per_m2": 9.18, "asymmetry": 0.0, "Vzz_axis": "along c", "isotope": "63Cu", "quadrupole_coupling_size_MHz": 48.8, "highest_NQR_line_MHz": 24.4}, "Cu2": {"Vzz_1e21_V_per_m2": 9.34, "asymmetry": 0.0, "Vzz_axis": "along c", "isotope": "63Cu", "quadrupole_coupling_size_MHz": 49.7, "highest_NQR_line_MHz": 24.8}, "Ge": {"Vzz_1e21_V_per_m2": -2.16, "asymmetry": 0.0, "isotope": "73Ge", "quadrupole_coupling_size_MHz": 10.2, "highest_NQR_line_MHz": 1.7}, "Si": {"Vzz_1e21_V_per_m2": -1.14, "asymmetry": 0.0}}}, "structure": {"cell": {"a": 4.265, "c": 8.297}, "sites": [["La", "2g", 0, 0, 0.2489], ["Cu", "1c", "1/3", "2/3", 0], ["Cu", "1f", "2/3", "1/3", 0.5], ["Ge", "1d", "1/3", "2/3", 0.5], ["Si", "1e", "2/3", "1/3", 0]], "relaxed_in": "r²SCAN", "starting_structure": "a calculated one from the Open Quantum Materials Database"}, "ground_state": {"method": "r²SCAN", "program": "dft", "energy_above_hull_meV_per_atom": 2, "magnetic_order": "none"}, "notes_on_the_results": {"notes": ["By Löwdin's projections, Cu1's d orbitals hold 9.69 electrons, and dxy + dx²−y² − (dxz + dyz)/2 − dz² is −0.04, with z along the axis of Vzz; Cu2's d orbitals hold 9.70 electrons, and dxy + dx²−y² − (dxz + dyz)/2 − dz² is −0.04, with z along the axis of Vzz. These counts move charge from anions to cations, so they compare only between sites with like neighbours, and to about 0.03 electron. A positive imbalance makes Vzz more positive, but uneven p orbitals, which aren't counted, often outweigh it.", "At La, Ge and Si, a coarser mesh of k-points may change the gradient by up to a quarter, or by 0.04 × 10²¹ V/m² where it is small."]}, "run_times": {"this_property": ["r²SCAN single point with electric field gradients, 2 runs (6 atoms): 28 s (1,800 k-points) and 50 s (3,610 k-points) on 4 vCPUs (AMD EPYC).", "r²SCAN single point (6 atoms, 864 k-points): 23 s on 4 vCPUs (AMD EPYC).", "Together these used 6.7 vCPU-minutes."]}}